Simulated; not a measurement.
{"formula": "RbNa2BO3", "space_group": "Pmmn", "property": "point defect", "of": {"defect": "Cr on Na's site"}, "method": {"name": "r²SCAN supercell at one k-point, searched from several starting structures in PBEsol, corrected for its size, and set against HSE06's band edges", "program": "VASP 6.6.1, with our DFT code for the band edges and the permittivity, and pydefect 0.10.1 for the correction", "known_error": "Twenty-nine levels of Ti to Cu, nearly all in tetrahedral semiconductors, were 0.2 eV from measured ones on average, but both in gaps of over 3.5 eV were 0.8 too high; formation energies were 0.5 eV off for Schottky and Frenkel pairs, nearly all in halides, and a like calculation of neutral oxygen vacancies was 0.8 eV off."}, "notes": ["Charges from +3 to −1 were calculated, in a supercell of 56 atoms whose images lie 10.0 Å apart. There, at one mean-value k-point, away from Γ, VASP relaxed 33 defect structures with PBEsol, and then, with r²SCAN, the best at each charge that the defect held. A relaxation stops, often at its first step in the second functional, once it is predicted to gain under 4 meV more in the first or 8 meV in the second, and that gain is counted. One that runs out of steps may have up to 50 meV left. The size correction (after Kumagai and Oba) uses a static permittivity of 6.0 to 7.1 by axis.", "The remaining notes are on the crystal's structure and ground state.", "The gap in r²SCAN is typically 20 to 30% too narrow, by our tests."], "caution": "Some of these results are doubtful; see the notes after them.", "structure": {"origin_choice": 2, "cell": {"a": 5.668, "b": 6.084, "c": 5.526}, "sites": [["Rb", "2a", 0.25, 0.25, 0.1104], ["Na", "4e", 0.25, 0.5187, 0.6343], ["B", "2b", 0.25, 0.75, 0.2133], ["O", "2b", 0.25, 0.75, 0.9639], ["O", "4f", 0.5398, 0.25, 0.655]], "relaxed_in": "r²SCAN", "starting_structure": "a measured one from the Crystallography Open Database"}, "values": {"host_band_gap_eV": 4.85, "stable_charges": [2, 1, 0], "transition_levels": [{"charges": "+2/+1", "above_valence_band_eV": 1.55, "below_conduction_band_eV": 3.3}, {"charges": "+1/0", "above_valence_band_eV": 3.84, "below_conduction_band_eV": 1.01}], "formation_energy_with_fermi_level_at_valence_band_top_eV": {"+3": -2.45, "+2": -2.83, "+1": -1.28, "0": 2.55, "-1": 7.82}, "formation_energy_with_fermi_level_in_mid_gap_eV": 1.14, "growth_for_these_energies": {"favours_the_defect": "most", "chemical_potentials_from_elements_at_0_K_eV": {"Cr": 0.0, "Na": -0.43}, "in_equilibrium_with": ["elemental Cr", "solid RbBO₂ from the Materials Project", "solid NaCrO₂ from the Materials Project"]}, "unpaired_electrons": {"+2": 3, "+1": 4, "0": 5}, "capture_of_a_carrier": {"charge_before": 2, "captures": "electron", "zero_phonon_line_eV": 3.3, "relaxation_energy_eV": 1.48, "mean_phonon_energy_meV": 77, "huang_rhys_factor": 19.2, "classical_barrier_to_nonradiative_capture_eV": 0.56, "emission_peak_if_radiative_eV": 1.82, "emission_width_at_300_K_eV": 0.84}}, "ground_state": {"method": "r²SCAN", "program": "our DFT code", "energy_above_hull_meV_per_atom": 0, "magnetic_order": "none"}, "notes_on_the_results": {"notes": ["Aligned by the mean electrostatic potential, HSE06's valence-band top lies 0.83 eV below r²SCAN's, and its conduction-band bottom 0.16 eV above r²SCAN's, whose gap is 3.86 eV with the supercell's settings. Unless it is said below, a deep level stays put while those edges move, so its depth changes by that edge's shift.", "No negative state was found to be stable in the gap (though the crossing (0/−1) lies only 0.42 eV inside the conduction band).", "At a charge of +2, with three unpaired electrons and 96% of the atoms' spin on one Cr, it has 5 O at 1.93 to 2.07 Å and 1 B at 2.49 Å, where Na had 5 O at 2.30 to 2.44 Å and 1 B at 2.72 Å. At a charge of +1, with four unpaired electrons and 96% of the atoms' spin on one Cr, it has 5 O at 2.07 to 2.46 Å and 1 B at 2.45 Å, where Na had 5 O at 2.30 to 2.44 Å and 1 B at 2.72 Å. At a charge of 0, with five unpaired electrons and 93% of the atoms' spin on one Cr, it has 4 O at 2.09 to 2.46 Å and 1 B at 2.67 Å, where Na had 5 O at 2.30 to 2.44 Å and 1 B at 2.72 Å (of which 1 O is now 2.73 Å away).", "At a charge of +2 the defect can capture an electron from the conduction-band bottom, which frees 3.30 eV. The atoms then move, by 3.5 amu^½ Å in mass-weighted distance, and give 1.48 eV to phonons, so the emission peaks at 1.82 eV. Of that relaxation, 0.46 eV is the correction for the cell's size, mostly for the ions' polarisation beyond it. The motion and its forces are only those within the cell. By the forces that set off that motion, the phonons' mean energy is 77 meV, and so the Huang–Rhys factor is 19. That makes the band 0.80 eV wide at half its height in the cold, and 0.84 eV at 300 K. The two states' parabolas cross 0.56 eV up, which is the classical barrier to capture without light. Any error in HSE06's gap passes into these energies. Stiff modes rule the phonons' mean energy, so the Huang–Rhys factor is a lower bound. This isn't the light of a transition within Cr's own d or f shells, which wasn't calculated. In our tests in GaN, this method's emission peaks were 0.15 to 0.9 eV too low.", "At a charge of +3 at least one starting structure didn't settle, or rearranged the whole cell, and is left out. Where Cr has a partly filled d or f shell, its levels are less sure, since r²SCAN misplaces such a shell.", "O₂ is taken as no richer than at 1000 K and 1 bar, and all else is at 0 K. With the Fermi level less than 1.42 eV above the valence-band top its energy is below zero, so it would form until it had pushed the Fermi level back.", "The size correction reaches 3.0 eV, so the energy at a charge of +3 is less sure. Only the nearest neighbours are listed, so longer bonds may be left out. HSE06 often makes so wide a gap too narrow, by a few tenths of an eV or, in the widest, by over 2 eV, so levels may lie further from one edge or both than is given, and one just inside the true gap may be missed. The edges' error also passes into the formation energies of charged states, and of those with a shallow or localised carrier."]}, "run_times": {"this_property": ["Our DFT code, r²SCAN single point (14 atoms, 54 k-points): 8 s on 4 vCPUs (AMD EPYC).", "Our DFT code, HSE06 single point (14 atoms, 36 k-points): 22 s on 16 vCPUs (AMD EPYC).", "Our DFT code, r²SCAN single point with band energies (14 atoms, 108 k-points, bands at 4 k-points): 9 s on 4 vCPUs (AMD EPYC).", "Our DFT code, r²SCAN DFPT Γ-point phonons, permittivity and Born charges with their ground state (14 atoms, 54 k-points, further k-points of its own for the field's response): 25 s on 16 vCPUs (AMD EPYC).", "pydefect, finite-size charge corrections, 33 runs: 2 to 3 s each on 4 vCPUs, summing to 77 s.", "Its runs, timed or not, include those on the perfect crystal, and any on an element, but not those behind its hull of competing phases."]}}